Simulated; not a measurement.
{"formula": "CrNpO4(OH)2", "space_group": "P-1", "property": "a calculation that gave no result", "of": {"calculation": "a fit to the energies of spin orders", "settings": {"transition": "Curie"}}, "method": {"name": "a fit to the energies of spin orders, for the crystal as relaxed in r²SCAN+U (U = 1 eV on Cr and 1 eV on Np)", "program": "The DFT code for the ground state"}, "notes": ["The remaining notes are on the crystal's structure and ground state.", "In our tests on oxides, the gap in r²SCAN with a U missed measured ones by 0.5 eV on average, and was about as often too wide as too narrow.", "With spin–orbit coupling a gap in r²SCAN+U is usually too narrow, so it needn't be nearer the real one than the gap without.", "r²SCAN+U can choose the wrong magnetic order, or give one to a crystal that really has none."], "structure": {"cell": {"a": 4.924, "b": 5.08, "c": 5.404, "alpha": 63.29, "beta": 89.57, "gamma": 63.66}, "sites": [["Cr", "1a", 0, 0, 0], ["Np", "1f", 0.5, 0, 0.5], ["O", "2i", 0.0778, 0.5352, 0.2314], ["O", "2i", 0.2558, 0.8631, 0.7499], ["O", "2i", 0.3699, 0.8775, 0.2543], ["H", "2i", 0.1117, 0.4772, 0.7844]], "relaxed_in": "r²SCAN+U (U = 1 eV on Cr and 1 eV on Np)", "starting_structure": "a calculated one from the Alexandria database"}, "ground_state": {"method": "r²SCAN+U", "program": "dft", "energy_above_hull_meV_per_atom": 101, "magnetic_order": "ferromagnetic"}, "notes_on_the_results": {"notes": ["The calculation in r²SCAN+U (U = 1 eV on Cr and 1 eV on Np) gave no ordering temperature. The couplings were to be fitted to the energies of collinear orders. 14 runs were made, in cells of up to 20 atoms, of which 9 are left out, for moments that changed their sizes or directions. The k-meshes have 90 to 180 points. That leaves too few to fix the couplings, so there are no values. Spins that turn over or change size with their order don't follow a Heisenberg model."]}, "run_times": {"this_calculation": ["r²SCAN+U single point, 14 runs (spin-polarised): from 16 s (20 atoms, 96 k-points) to 67 s (20 atoms, 90 k-points) on 16 vCPUs, summing to 9.4 min."]}}